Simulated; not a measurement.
{"step": "Ir(MeCp)(chd)* + O* → Ir(cyclo[C(CH2)CHCHCHCH])(chd)* + OH*", "abbreviations": {"MeCp": "methylcyclopentadienyl, C6H7", "chd": "1,3-cyclohexadiene, C6H8"}, "face": "Ir(211)", "about": "Part of a network of reactions for the thermal atomic layer deposition of Ir on itself. The slab was cut from the crystal at rev-vdW-DF2's lattice (a = 3.859 Å), and is 8.5 Å thick, with its lowest 50% of atoms held. It has (111) terraces three atoms wide, between (100) steps. In rev-vdW-DF2's tests of this slab with Cl, CO and an adatom, a finer k-mesh than the energies' moved an energy of adsorption by up to 0.008 eV (0.4%), a wider cell (where the site was the same) by 0.009 eV (0.5%), and more held layers by 0.02 eV (1.2%), where the percentages are of those energies' mean size.", "method": "Plane-wave PAW DFT in our DFT code. rev-vdW-DF2 made the structures and vibrations, from starts that learned potentials proposed, and r²SCAN+rVV10, optB88-vdW and RPBE are single points on those structures. optB88-vdW is close kin to rev-vdW-DF2, so their agreement shows little, and RPBE has no dispersion, so it binds large fragments too weakly. A star marks what is adsorbed. Each fragment is alone in its cell on a clean face, where a film that grows is crowded and rough. Energies are electronic, with no zero-point energy unless they say so. The slab is Ir120, with its lowest 60 atoms held, in a cell of 1.82 nm² by 27.5 Å, with a dipole correction. Its k-mesh is 2×2 shifted for structures and 2×2 shifted for energies, which are extrapolated from a Gaussian smearing of 0.2 eV. Each energy had a search for lower electronic states. rev-vdW-DF2's also tested for a magnet, and the other methods have spin only where it found one. Wavenumbers are with the slab held still, so by the reduced mass the stretch of a bond to one of its atoms is too low, by up to about half where that atom is much the lighter. Reactants and products are each at their lowest found, and apart, from runs that aren't among those timed here. For a metal complex that any cycle doses, a whole silane, H2, O2, O3 and N2O, that is only among the forms in which it lands from the gas. Atoms count as bonded within 1.22 times the sum of their covalent radii plus 0.1 Å, and hollows of different stacking aren't told apart.", "search": "The learned potential PET-MAD began 18 scans and 40 guesses with the bonds half made, and refined the lowest, which it also tried at 24 other places. Another learned potential climbed from 32 copies of the lowest tops. DFT tried 3 of the lowest paths, and a lower one may exist. Moves between sites and conformers are taken to be faster than the step. One calculator jumped between all these structures, which is the likely cause of any warning on its trajectory's energy.", "known_errors": ["Against 15 barriers of small molecules on Ru, Rh, Ir and NiAl, derived from measurements (three are those of functionals that match molecular beams, one of them RPBE), the mean absolute error was 0.41 eV (46% of the mean size) in rev-vdW-DF2, 0.50 (55%) in r²SCAN+rVV10, 0.35 (39%) in optB88-vdW and 0.16 (18%) in RPBE. On average rev-vdW-DF2 put the 7 from the gas 0.56 eV (77%) too low, the 5 splittings on the surface 0.29 eV (31%) too low and the 3 recombinations 0.28 eV (22%) too high. In rev-vdW-DF2, 29 differences between them of over 0.2 eV (0.87 on average) were 58% off, and 86% had the right sign. So rev-vdW-DF2 missed our pass mark (0.2 eV and 25%, with differences under 50% off and 85% right in sign). RPBE met it. Trends between faces are barely tested. No measured case had a halogen, a precursor or a large ligand, or was on Mo or a silicide.", "In all 26 whole reactions that were checked against tabulated enthalpies (of metal halides, carbonyls and RuO₄), all four methods put the way from the gaseous precursor to the film too far uphill, by a mean 1.6 to 1.9 eV a molecule (47% to 57% of the mean size). Their spread doesn't show this error, and how it's shared among the steps is unknown.", "A random 162 steps were searched again on PET-MAD alone, about three times as hard and from another seed. In rev-vdW-DF2 its top was over 0.1 eV lower (about 14% of a typical barrier) in 24, and that much higher in 11. Only 10 of the lower ones were converged saddles that lead to the products, and those were at most 0.5 eV lower.", "As a test of the program alone, VASP made r²SCAN+rVV10 single points on the same structures for 1099 steps of smaller fragments without spin. Its barriers differed from our DFT code's by a mean 0.004 eV (0.6% of their mean size), and by at most 0.03."], "outcome": "The top is a saddle that was converged on DFT's forces, with a negative curvature along its mode. DFT relaxations from its two sides gave the structures before and after it. Those could stop at 0.05 eV/Å, so either may be a shelf and no true minimum.", "top_above_the_reactants_eV": {"rev-vdW-DF2": 2.18, "r²SCAN+rVV10": 2.28, "optB88-vdW": 2.23, "RPBE": 2.51, "range": "0.33 eV, 14% of their mean size (0.10 eV without RPBE)"}, "reaction_energy_eV": {"rev-vdW-DF2": -0.85, "r²SCAN+rVV10": -1.05, "optB88-vdW": -0.74, "RPBE": -0.66, "range": "0.39 eV, 47% of their mean size (0.31 eV without RPBE)", "signs": "agree"}, "rates": {"about": "By transition-state theory, at kT/h over the highest in free energy of the top and the two sides, with no tunnelling, diffusion or count of equivalent paths. Where two fragments meet, a constant is per site, and is to be multiplied by both coverages. The adsorbate's atoms vibrate harmonically on a rigid slab, with imaginary modes and those under 50 cm⁻¹ raised to that, which understates the entropy of what is loosely bound.", "°C": [200, 300, 400], "forward": {"rev-vdW-DF2_zero_point_change_to_the_top_eV": -0.09, "rev-vdW-DF2_prefactor_over_the_top_at_300_°C_per_s": "2.6e+12", "log10_rate_constant_per_s": {"rev-vdW-DF2": [-9.9, -6.0, -3.2], "r²SCAN+rVV10": [-11.0, -6.9, -4.0], "optB88-vdW": [-10.4, -6.4, -3.6], "RPBE": [-13.4, -8.9, -5.7], "range": [3.5, 2.9, 2.5], "range_without_RPBE": [1.1, 0.9, 0.8]}}, "backward": {"rev-vdW-DF2_zero_point_change_to_the_top_eV": -0.08, "rev-vdW-DF2_prefactor_over_the_top_at_300_°C_per_s": "1.1e+13", "log10_rate_constant_per_s": {"rev-vdW-DF2": [-18.3, -12.8, -8.9], "r²SCAN+rVV10": [-21.6, -15.5, -11.3], "optB88-vdW": [-17.7, -12.3, -8.5], "RPBE": [-19.8, -14.0, -10.0], "range": [3.9, 3.2, 2.8], "range_without_RPBE": [3.9, 3.2, 2.8]}}}, "in_rev-vdW-DF2": {"apart": {"Ir(MeCp)(chd)*": "Ir to 5 Ir; C to 1 Ir (×7)", "O*": "O to 2 Ir", "Ir(cyclo[C(CH2)CHCHCHCH])(chd)*": "Ir to 5 Ir; C to 1 Ir (×7); C to 2 Ir", "OH*": "O to 2 Ir"}, "along_the_path": {"before": {"eV_against_the_top_on_the_structures_mesh": -1.33, "parting_C2–H3_Å": 1.1, "forming_H3–O29_Å": 2.47, "bonded": "Ir to 5 Ir; C to 1 Ir (×4); O to 2 Ir"}, "top": {"eV_against_the_top_on_the_structures_mesh": 0.0, "parting_C2–H3_Å": 1.45, "forming_H3–O29_Å": 1.14, "bonded": "Ir to 5 Ir; C to 1 Ir (×4); O to 2 Ir"}, "after": {"eV_against_the_top_on_the_structures_mesh": -1.16, "parting_C2–H3_Å": 2.46, "forming_H3–O29_Å": 0.97, "bonded": "Ir to 5 Ir; C to 1 Ir (×5); O to 2 Ir"}}, "at_the_top": {"bonds_to_the_slab_Å": {"Ir1–Ir(s)": [2.71, 2.78, 2.8, 2.82, 2.82], "C6–Ir(s)": [2.33], "C9–Ir(s)": [2.18], "C11–Ir(s)": [2.05], "C13–Ir(s)": [2.17], "O29–Ir(s)": [2.02, 2.07]}, "own_bonds_Å": {"C2–C6": 1.44, "Ir1–C7": 2.15, "C6–C7": 1.53, "C7–C9": 1.5, "C9–C11": 1.49, "C6–C13": 1.52, "C11–C13": 1.51, "Ir1–C15": 2.21, "Ir1–C17": 2.2, "C15–C17": 1.43, "Ir1–C19": 2.29, "C17–C19": 1.43, "C19–C21": 1.51, "C21–C24": 1.54, "Ir1–C27": 2.27, "C15–C27": 1.43, "C24–C27": 1.51}, "bader_charge_e": -0.5, "bader_charges_e": {"Ir1": 0.3, "C2": -0.16, "C6": -0.06, "C7": -0.08, "C9": -0.1, "C11": -0.12, "C13": -0.07, "C15": -0.1, "C17": -0.09, "C19": -0.07, "C21": 0.05, "C24": 0.05, "C27": -0.07, "O29": -0.88}, "work_function_eV": {"clean": 5.53, "with_it": 4.46}, "d_band_centre_of_the_bonded_atoms_when_clean_eV": -2.08, "largest_move_of_a_slab_atom_Å": 0.19, "wavenumbers_cm-1": "1175i 74 77 77 102 116 136 181 199 219 224 240 253 267 287 296 322 352 394 414 447 489 530 534 540 551 563 612 632 660 710 775 801 821 829 841 861 865 886 895 912 915 919 974 978 990 992 996 1016 1025 1042 1052 1092 1113 1130 1148 1149 1179 1201 1212 1213 1240 1244 1275 1287 1309 1341 1379 1401 1411 1420 1443 1451 2923 2935 2940 2951 2953 2963 2963 2965 2968 2986 3025 3050 3057 3072", "structure_Å": "Ir1 0.00 0.00 1.02; C2 2.78 -2.90 2.38; H3 4.01 -2.22 2.00; H4 2.70 -2.33 3.31; H5 3.27 -3.88 2.47; C6 1.70 -2.80 1.43; C7 0.55 -1.89 1.88; H8 0.75 -1.63 2.92; C9 -0.71 -2.71 1.80; H10 -1.43 -2.55 2.62; C11 -0.32 -4.13 1.58; H12 -0.49 -4.85 2.40; C13 1.07 -4.11 1.00; H14 1.67 -5.00 1.27; C15 -0.87 1.55 2.33; H16 -1.69 2.21 1.99; C17 0.49 1.87 2.07; H18 0.76 2.77 1.49; C19 1.44 0.92 2.54; H20 2.47 1.04 2.20; C21 1.26 0.36 3.93; H22 1.93 -0.50 4.09; H23 1.60 1.13 4.64; C24 -0.21 -0.02 4.20; H25 -0.31 -1.08 4.47; H26 -0.61 0.54 5.06; C27 -1.07 0.30 3.00; H28 -2.09 -0.08 3.03; O29 5.01 -1.89 1.56; Ir(s) -0.20 1.24 -1.38; Ir(s) 0.34 -1.43 -1.33; Ir(s) 2.24 0.32 -0.66; Ir(s) -2.49 0.75 -0.01; Ir(s) -1.85 -1.93 0.11; Ir(s) 2.74 -2.36 -0.60; Ir(s) -1.49 -4.64 -0.02; Ir(s) 0.89 -4.16 -1.17; Ir(s) 4.65 -0.58 0.06; Ir(s) 5.24 -3.27 0.04"}}, "notes": ["Whatever has over nine atoms other than H is in a wider cell than the rest. Each energy is taken against its own cell's clean slab."], "doubts": ["Some of these results are doubtful; see the notes after them."], "notes_on_the_results": {"doubts": ["Ir(MeCp)(chd)* has a ring that lies on the slab, and holds its Ir by only one carbon, so it's well on the way to splitting.", "Ir(cyclo[C(CH2)CHCHCHCH])(chd)* has a ring that lies on the slab, and holds its Ir by only one carbon, so it's well on the way to splitting.", "Ir(cyclo[C(CH2)CHCHCHCH])(chd)* has a pose 0.12 eV lower in rev-vdW-DF2 that counts as broken, though its Ir–C distance is only 2.75 Å, so its energy depends on where a bond is taken to end."]}, "run_times": ["a search for a fragment's poses with the learned potential PET-MAD (148 atoms): 3,500 s on 16 vCPUs (Intel Xeon).", "a search for a step's saddles with the learned potential PET-MAD (149 atoms): 3,533 s on 16 vCPUs (Intel Xeon).", "rev-vdW-DF2 search for a saddle and its ends in our DFT code, with the learned potential PET-MAD choosing the steps, 2 runs (149 atoms): 1,526 to 3,831 s each on 16 vCPUs (AMD EPYC, Intel Xeon).", "rev-vdW-DF2 relaxation of a slab in our DFT code (120 atoms): 117 s on 16 vCPUs (AMD EPYC).", "rev-vdW-DF2 single point on a slab in our DFT code, with a search for lower electronic states, 3 runs (120 to 149 atoms): 104 to 699 s each on 16 vCPUs (AMD EPYC).", "r²SCAN+rVV10 single point on a slab in our DFT code, with a search for lower electronic states, 2 runs (120 to 149 atoms): 311 to 425 s each on 16 vCPUs (AMD EPYC, Intel Xeon).", "optB88-vdW single point on a slab in our DFT code, with a search for lower electronic states, 2 runs (120 to 149 atoms): 105 to 120 s each on 16 vCPUs (AMD EPYC).", "RPBE single point on a slab in our DFT code, with a search for lower electronic states, 2 runs (120 to 149 atoms): 76 to 101 s each on 16 vCPUs (AMD EPYC).", "searches for saddles and their ends with a learned potential, and not DFT (149 atoms): 25 s on one shared H100.", "rev-vdW-DF2 force constants of an adsorbate by finite differences in our DFT code, 5 runs (149 atoms): 1,337 to 4,177 s each on 16 vCPUs (AMD EPYC, Intel Xeon)."]}